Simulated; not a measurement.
{"formula": "Sr2Ni2As2N", "space_group": "C2/m", "property": "relaxed structure and formation energy", "method": {"name": "r²SCAN", "program": "dft", "known_error": "On compounds other than oxides and halides in our tests, it missed measured formation enthalpies by 0.06 eV per atom and volumes by 1.6% on average. Its competing phases and elements may have used any of our builds. Put on one zero, their energies agreed within 0.13 meV per atom in nine of ten, but about one magnetic run in fifty ended in another state."}, "notes": ["A learned potential took the relaxation's first steps, and DFT finished it. No distortion of lower symmetry was looked for, except any that an order of spins or orbitals brings, so the crystal may be unstable against one.", "The hull is built from a list of measured and predicted phases of these elements, in the same method. Most of those were relaxed by a learned potential and then loosely by DFT, which in a few left the potential's cell as it was.", "In our tests the cohesive energies of 22 transition metals missed by 0.4 eV per atom on average, and a compound carries its elements' errors in proportion.", "The states at the Fermi level are averaged over about 0.1 eV.", "Our list of phases has no other structure of this formula, so none was compared."], "structure": {"cell": {"a": 11.601, "b": 3.967, "c": 7.049, "beta": 125.47}, "sites": [["Sr", "4i", 0.4474, 0, 0.7059], ["Ni", "4i", 0.1778, 0, 0.0795], ["As", "4i", 0.1906, 0, 0.7541], ["N", "2a", 0, 0, 0]], "relaxed_in": "r²SCAN", "before_relaxation": {"source": "a calculated one from the Alexandria database", "space_group": "C2/m", "cell": {"a": 11.653, "b": 4.013, "c": 7.102, "beta": 126.21}, "sites": [["Sr", "4i", 0.4464, 0, 0.7069], ["Ni", "4i", 0.1798, 0, 0.0821], ["As", "4i", 0.1866, 0, 0.7496], ["N", "2a", 0, 0, 0]]}}, "values": {"formation_energy_eV_per_atom": -0.767, "energy_above_hull_meV_per_atom": 27, "cohesive_energy_eV_per_atom": 4.11, "band_gap_eV": 0.0, "states_at_fermi_level_per_eV_per_atom": 0.56, "unenhanced_sommerfeld_coefficient_mJ_per_K2_per_mol_of_atoms": 1.32, "density_g_per_cm3": 5.74, "volume_Å3_per_atom": 18.87, "magnetic_order": "none", "dimensions_of_bonding": 3, "is_polar": false, "nearest_neighbours_Å": {"Ni–N": 1.8, "Ni–As": 2.36, "Sr–N": 2.67}, "neighbours": {"Sr": "2 N at 2.67 Å (96° apart), 4 Ni (2 at 3.14 and 2 at 3.30 Å) and 5 As (1 at 3.19, 2 at 3.30 and 2 at 3.31 Å) [1 more As at 3.68 Å]", "Ni": "1 N at 1.80 Å and 3 As (2 at 2.36 and 1 at 2.38 Å) [NiNAs₃, with angles of 95, 114 and 117°]", "As": "3 Ni (2 at 2.36 and 1 at 2.38 Å) and 5 Sr (1 at 3.19, 2 at 3.30 and 2 at 3.31 Å)", "N": "2 Ni at 1.80 Å (180° apart) and 4 Sr at 2.67 Å"}, "shortest_distances_of_other_pairs_Å": {"Ni–Ni": 3.19, "Sr–Sr": 3.58}, "lowest_mixture_of_other_formulas": [{"formula": "SrNi5As3", "space_group": "Cmcm", "share_of_atoms": 0.49, "formation_energy_eV_per_atom": -0.551, "structure_is_from": "the Materials Project"}, {"formula": "Sr5As4", "space_group": "Cmce", "share_of_atoms": 0.276, "formation_energy_eV_per_atom": -1.346, "structure_is_by_analogy": true}, {"formula": "SrN2", "space_group": "I4/mmm", "share_of_atoms": 0.194, "formation_energy_eV_per_atom": -0.654, "structure_is_from": "the Materials Project"}, {"formula": "SrNiN", "space_group": "Pnma", "share_of_atoms": 0.041, "formation_energy_eV_per_atom": -0.643, "structure_is_from": "the Materials Project"}], "energy_above_that_mixture_meV_per_atom": 27}, "notes_on_the_results": {"notes": ["Through its 5 As and 2 N, Sr shares faces with 3 Sr, edges with 5 Sr and 6 Ni, and corners with 6 Sr and 7 Ni. Through its 3 As and 1 N, Ni shares edges with 6 Sr and 2 Ni, and corners with 7 Sr and 3 Ni (Ni–N/As–Ni 114 to 180°).", "The formation energy is relative to fcc Sr (ferromagnetic in r²SCAN, unlike the real metal; the moments lower that metal by about 8 meV per Sr atom), ferromagnetic fcc Ni, black As (not its usual form) and N₂ molecules.", "No lower state came from starting with parallel or opposed spins."]}, "run_times": {"relaxation_and_ground_state": ["The learned potential PET-OMat, first guess at the structure, which DFT may not use (7 atoms): 9 s on 4 vCPUs (Intel Xeon).", "r²SCAN single point, 7 runs (7 atoms): from 11 s (240 k-points, light settings) to 33 s (240 k-points, spin-polarised, light settings) on 4 vCPUs (Intel Xeon), summing to 2.6 min.", "r²SCAN single point, 5 runs: from 6 s (7 atoms, 720 k-points) to 10 s (14 atoms, 120 k-points, spin-polarised, light settings) on 16 vCPUs (AMD EPYC), summing to 39 s.", "r²SCAN relaxation (7 atoms, 288 k-points, 6 steps): 8 s on 16 vCPUs (AMD EPYC).", "r²SCAN single point with band energies (7 atoms, 360 k-points, bands at 482 k-points): 13 s on 16 vCPUs (AMD EPYC).", "Together these used 27 vCPU-minutes."]}}